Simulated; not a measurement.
{"step": "MoO2Br2* → MoO2Br* + Br*", "face": "Mo(110)", "about": "Part of a network of reactions for the thermal atomic layer deposition of Mo on itself. The slab was cut from the crystal at rev-vdW-DF2's lattice (a = 3.149 Å), and is 6.7 Å thick, with its lowest 50% of atoms held. In rev-vdW-DF2's tests of this slab with Cl, CO and an adatom, a finer k-mesh than the energies' moved an energy of adsorption by up to 0.03 eV (1.5%), a wider cell (where the site was the same) by 0.02 eV (0.8%), and more held layers by 0.02 eV (0.9%), where the percentages are of those energies' mean size. ", "method": "Plane-wave PAW DFT in our DFT code. rev-vdW-DF2 made the structures and vibrations, from starts that learned potentials proposed, and r²SCAN+rVV10, optB88-vdW and RPBE are single points on those structures. optB88-vdW is close kin to rev-vdW-DF2, so their agreement shows little, and RPBE has no dispersion, so it binds large fragments too weakly. A star marks what is adsorbed. Each fragment is alone in its cell on a clean face, where a film that grows is crowded and rough. Energies are electronic, with no zero-point energy unless they say so. The slab is Mo64, with its lowest 32 atoms held, in a cell of 1.12 nm² by 22.5 Å, with a dipole correction. Its k-mesh is 2×2 shifted for structures and 3×3 for energies, which are extrapolated from a Gaussian smearing of 0.2 eV. Each energy had a search for lower electronic states. rev-vdW-DF2's also tested for a magnet, and the other methods have spin only where it found one. Wavenumbers are with the slab held still, so by the reduced mass the stretch of a bond to one of its atoms is too low, by up to about half where that atom is much the lighter. Reactants and products are each at their lowest found, and apart, from runs that aren't among those timed here. For a metal complex that any cycle doses, a whole silane, H2, O2, O3 and N2O, that is only among the forms in which it lands from the gas. Free molecules and solids were relaxed in rev-vdW-DF2 too, in cells and meshes of their own, and each method has one cutoff for them and the slab. Atoms count as bonded within 1.22 times the sum of their covalent radii plus 0.1 Å, and hollows of different stacking aren't told apart.", "search": "The learned potential PET-MAD began 18 scans and 40 guesses with the bonds half made, and refined the lowest, which it also tried at 24 other places. Another learned potential climbed from 32 copies of the lowest tops. DFT tried 3 of the lowest paths, and a lower one may exist. Moves between sites and conformers are taken to be faster than the step. One calculator jumped between all these structures, which is the likely cause of any warning on its trajectory's energy.", "known_errors": ["Against 15 barriers of small molecules on Ru, Rh, Ir and NiAl, derived from measurements (three are those of functionals that match molecular beams, one of them RPBE), the mean absolute error was 0.41 eV (46% of the mean size) in rev-vdW-DF2, 0.50 (55%) in r²SCAN+rVV10, 0.35 (39%) in optB88-vdW and 0.16 (18%) in RPBE. On average rev-vdW-DF2 put the 7 from the gas 0.56 eV (77%) too low, the 5 splittings on the surface 0.29 eV (31%) too low and the 3 recombinations 0.28 eV (22%) too high. In rev-vdW-DF2, 29 differences between them of over 0.2 eV (0.87 on average) were 58% off, and 86% had the right sign. So rev-vdW-DF2 missed our pass mark (0.2 eV and 25%, with differences under 50% off and 85% right in sign). RPBE met it. Trends between faces are barely tested. No measured case had a halogen, a precursor or a large ligand, or was on Mo or a silicide.", "In all 26 whole reactions that were checked against tabulated enthalpies (of metal halides, carbonyls and RuO₄), all four methods put the way from the gaseous precursor to the film too far uphill, by a mean 1.6 to 1.9 eV a molecule (47% to 57% of the mean size). Their spread doesn't show this error, and how it's shared among the steps is unknown.", "A random 162 steps were searched again on PET-MAD alone, about three times as hard and from another seed. In rev-vdW-DF2 its top was over 0.1 eV lower (about 14% of a typical barrier) in 24, and that much higher in 11. Only 10 of the lower ones were converged saddles that lead to the products, and those were at most 0.5 eV lower.", "As a test of the program alone, VASP made r²SCAN+rVV10 single points on the same structures for 1099 steps of smaller fragments without spin. Its barriers differed from our DFT code's by a mean 0.004 eV (0.6% of their mean size), and by at most 0.03."], "outcome": "The top is a saddle that was converged on DFT's forces, with a negative curvature along its mode. DFT relaxations from its two sides gave the structures before and after it. Those could stop at 0.05 eV/Å, so either may be a shelf and no true minimum.", "top_above_the_reactants_eV": {"rev-vdW-DF2": 0.26, "r²SCAN+rVV10": 0.3, "optB88-vdW": 0.25, "RPBE": 0.23, "range": "0.07 eV, 27% of their mean size (0.05 eV without RPBE)"}, "top_above_the_free_molecule_eV": {"rev-vdW-DF2": -5.18, "r²SCAN+rVV10": -5.75, "optB88-vdW": -5.12, "RPBE": -3.07, "range": "2.68 eV, 56% of their mean size (0.63 eV without RPBE)", "signs": "agree"}, "reaction_energy_eV": {"rev-vdW-DF2": -0.2, "r²SCAN+rVV10": -0.24, "optB88-vdW": -0.24, "RPBE": -0.31, "range": "0.11 eV, 44% of their mean size (0.04 eV without RPBE)", "signs": "agree"}, "rates": {"about": "By transition-state theory, at kT/h over the highest in free energy of the top and the two sides, with no tunnelling, diffusion or count of equivalent paths. Where two fragments meet, a constant is per site, and is to be multiplied by both coverages. The adsorbate's atoms vibrate harmonically on a rigid slab, with imaginary modes and those under 50 cm⁻¹ raised to that, which understates the entropy of what is loosely bound.", "°C": [200, 300, 400], "forward": {"rev-vdW-DF2_zero_point_change_to_the_top_eV": -0.01, "rev-vdW-DF2_prefactor_over_the_top_at_300_°C_per_s": "2.1e+12", "log10_rate_constant_per_s": {"rev-vdW-DF2": [9.7, 10.1, 10.5], "r²SCAN+rVV10": [9.3, 9.8, 10.2], "optB88-vdW": [9.7, 10.2, 10.5], "RPBE": [10.0, 10.4, 10.7], "range": [0.7, 0.6, 0.5], "range_without_RPBE": [0.4, 0.4, 0.3]}}, "backward": {"rev-vdW-DF2_zero_point_change_to_the_top_eV": 0.0, "rev-vdW-DF2_prefactor_over_the_top_at_300_°C_per_s": "2.1e+12", "log10_rate_constant_per_s": {"rev-vdW-DF2": [7.4, 8.3, 8.9], "r²SCAN+rVV10": [6.6, 7.6, 8.3], "optB88-vdW": [7.1, 8.0, 8.7], "RPBE": [6.5, 7.5, 8.3], "range": [0.9, 0.8, 0.6], "range_without_RPBE": [0.8, 0.7, 0.6]}}, "from_the_gas": {"about": "Of an ideal gas that is trapped at every collision, and then either leaves or takes this step, on 15 sites a nm².", "collisions_per_site_and_s_at_10_Pa": [4800.0, 4300.0, 4000.0], "log10_chance_per_collision": {"rev-vdW-DF2": [0.0, 0.0, 0.0], "r²SCAN+rVV10": [0.0, 0.0, 0.0], "optB88-vdW": [0.0, 0.0, 0.0], "RPBE": [0.0, 0.0, 0.0], "range": [0.0, 0.0, 0.0], "range_without_RPBE": [0.0, 0.0, 0.0]}}}, "in_rev-vdW-DF2": {"apart": {"MoO2Br2*": "Mo to 4 Mo; Br to 3 Mo; Br to 2 Mo; O to 2 Mo; O to 3 Mo", "MoO2Br*": "Mo to 4 Mo; Br to 1 Mo; O to 3 Mo (×2)", "Br*": "Br to 3 Mo"}, "along_the_path": {"before": {"eV_against_the_top_on_the_structures_mesh": -0.23, "parting_Mo1–Br3_Å": 2.69, "bonded": "Mo to 4 Mo; Br to 3 Mo; Br to 2 Mo; O to 2 Mo; O to 3 Mo"}, "top": {"eV_against_the_top_on_the_structures_mesh": 0.0, "parting_Mo1–Br3_Å": 3.84, "bonded": "Mo to 4 Mo; Br to 3 Mo; Br to 2 Mo; O to 2 Mo; O to 3 Mo"}, "after": {"eV_against_the_top_on_the_structures_mesh": -0.25, "parting_Mo1–Br3_Å": 4.88, "bonded": "Mo to 4 Mo; Br to 3 Mo (×2); O to 2 Mo; O to 3 Mo"}}, "at_the_top": {"bonds_to_the_slab_Å": {"Mo1–Mo(s)": [2.41, 2.59, 2.64, 3.12], "Br2–Mo(s)": [2.78, 2.81, 2.85], "Br3–Mo(s)": [2.63, 2.64], "O4–Mo(s)": [2.05, 2.13], "O5–Mo(s)": [2.12, 2.13, 2.15]}, "own_bonds_Å": {"Mo1–Br2": 2.79, "Mo1–O4": 1.99, "Mo1–O5": 2.19}, "bader_charge_e": -2.41, "bader_charges_e": {"Mo1": 0.8, "Br2": -0.53, "Br3": -0.52, "O4": -1.07, "O5": -1.09}, "work_function_eV": {"clean": 4.84, "with_it": 4.47}, "d_band_centre_of_the_bonded_atoms_when_clean_eV": -0.21, "largest_move_of_a_slab_atom_Å": 0.18, "wavenumbers_cm-1": "40i 67 73 92 110 140 151 155 205 286 309 316 411 434 519", "structure_Å": "Mo1 0.00 0.00 1.85; Br2 2.74 -0.21 2.31; Br3 1.00 3.68 2.28; O4 -1.98 -0.02 1.69; O5 -0.01 -2.14 1.40; Mo(s) 1.45 -1.31 0.08; Mo(s) 0.50 1.38 -0.06; Mo(s) -1.39 -1.26 0.06; Mo(s) -2.28 1.31 0.16; Mo(s) 4.13 -1.30 0.06; Mo(s) 3.23 1.31 0.03; Mo(s) -0.45 3.94 0.09; Mo(s) 2.38 3.84 0.03; Mo(s) -0.37 -3.79 0.10"}}, "doubts": ["Some of these results are doubtful; see the notes after them."], "notes_on_the_results": {"doubts": ["On PET-MAD the molecule broke as it landed in 97 of 112 tries, so it probably also has a faster way to split than this one."]}, "run_times": ["a search for a fragment's poses with the learned potential PET-MAD (69 atoms): 492 s on 16 vCPUs (AMD EPYC).", "a search for a step's saddles with the learned potential PET-MAD (69 atoms): 241 s on 16 vCPUs (AMD EPYC).", "rev-vdW-DF2 search for a saddle and its ends in our DFT code, with the learned potential PET-MAD choosing the steps, 2 runs (69 atoms): 849 to 853 s each on 16 vCPUs (AMD EPYC).", "rev-vdW-DF2 relaxation of a slab in our DFT code (64 atoms): 29 s on 16 vCPUs (AMD EPYC).", "rev-vdW-DF2 single point on a slab in our DFT code, with a search for lower electronic states, 3 runs (64 to 69 atoms): 19 to 310 s each on 16 vCPUs (AMD EPYC).", "r²SCAN+rVV10 single point on a slab in our DFT code, with a search for lower electronic states, 2 runs (64 to 69 atoms): 117 to 123 s each on 16 vCPUs (AMD EPYC).", "optB88-vdW single point on a slab in our DFT code, with a search for lower electronic states, 2 runs (64 to 69 atoms): 37 to 69 s each on 16 vCPUs (AMD EPYC).", "RPBE single point on a slab in our DFT code, with a search for lower electronic states, 2 runs (64 to 69 atoms): 32 to 47 s each on 16 vCPUs (AMD EPYC).", "searches for saddles and their ends with a learned potential, and not DFT (69 atoms): 20 s on one shared H100.", "rev-vdW-DF2 force constants of an adsorbate by finite differences in our DFT code (69 atoms): 456 s on 16 vCPUs (AMD EPYC)."]}